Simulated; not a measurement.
{"formula": "FeAsO4", "space_group": "P-1", "property": "effective masses", "method": {"name": "r²SCAN+U without spin–orbit coupling or phonons, as the bare bands' conductivity masses, averaged over each edge's carriers at 300 K", "program": "The DFT code and BoltzTraP2 26.3.1"}, "notes": ["A carrier's mass is the harmonic mean over directions.", "The distance to the next band is the least at one k-point, among the states within 0.1 eV of the edge.", "The moments are held in their order, which a real crystal may have lost at 300 K. Another order, even of nearly the same energy, can halve or double a heavy mass.", "Values are capped at 50 mₑ. A heavier mass is only rough, and the interpolation's noise can make it far too light.", "These masses can depend strongly on the U, and with the same U two codes differed by a quarter in one of our tests. Real carriers in such a crystal may hop as small polarons, which are left out.", "The remaining notes are on the crystal's structure and ground state.", "In our tests on oxides, the gap in r²SCAN with a U missed measured ones by 0.5 eV on average, and was about as often too wide as too narrow.", "r²SCAN+U can choose the wrong magnetic order, or give one to a crystal that really has none."], "caution": "Some of these results are doubtful; see the notes after them.", "values": {"electron_mass_mₑ": 25, "electron_masses_by_direction_mₑ": {"at 15° from the normal to the ac plane": 14, "at 5° from the normal to the ab plane": 32, "at 7° from a": "over 50"}, "electron_density_of_states_mass_mₑ": 15, "effective_density_of_conduction_states_at_300_K_per_cm3": 1.4e+21, "distance_to_the_next_conduction_band_of_its_spin_eV": 0.0, "hole_mass_mₑ": 7.7, "hole_masses_by_direction_mₑ": {"at 3° from c": 4.2, "at 17° from the normal to the bc plane": 10, "at 20° from [110]": 19}, "hole_density_of_states_mass_mₑ": 12, "effective_density_of_valence_states_at_300_K_per_cm3": 9.8e+20, "distance_to_the_next_valence_band_of_its_spin_eV": 0.0}, "structure": {"cell": {"a": 5.308, "b": 5.394, "c": 6.503, "alpha": 72.18, "beta": 86.59, "gamma": 68.7}, "sites": [["Fe", "2i", 0.2066, 0.2616, 0.2009], ["As", "2i", 0.167, 0.1323, 0.725], ["O", "2i", 0.0834, 0.3593, 0.8774], ["O", "2i", 0.1087, 0.9446, 0.293], ["O", "2i", 0.2594, 0.2873, 0.4846], ["O", "2i", 0.4223, 0.844, 0.865]], "relaxed_in": "r²SCAN+U (U = 2.5 eV on Fe)", "starting_structure": "a guess, made by putting other elements into another crystal's structure, and relaxing or resizing it with learned potentials"}, "ground_state": {"method": "r²SCAN+U", "program": "dft", "energy_above_hull_meV_per_atom": 0, "magnetic_order": "antiferromagnetic"}, "notes_on_the_results": {"notes": ["Electrons: 14.1 mₑ at 15° from the normal to the ac plane, 31.9 at 5° from the normal to the ab plane and 51 at 7° from a, with a harmonic mean of 24.6. Their density-of-states mass, with all bands and valleys, is 14.7 mₑ. At the edge's own wavevector, the next band of its spin lies 0.10 eV higher. Among the states within 0.1 eV of the edge, that vertical distance falls to zero.", "The magnetic cell is twice as large as the crystal's primitive cell. That folds the bands, so the next band can be the same one, brought from another wavevector."], "on_the_method": {"known_error": "We have no test on magnets or on bands as narrow as its electrons' and holes', whose masses depend strongly on the functional and the U, and whose real carriers often hop as small polarons."}}, "run_times": {"this_property": ["r²SCAN+U single point with band energies, 6 runs (24 atoms, 120 k-points, spin-polarised): from 22 s (bands at 1 k-point) to 81 s (bands at 320 k-points) on 16 vCPUs (AMD EPYC), summing to 5.5 min.", "BoltzTraP2, band interpolation and Boltzmann transport (24 atoms, 26 bands, 567 irreducible k-points): 21 s on 4 vCPUs (AMD EPYC).", "Together these used 89 vCPU-minutes."]}}